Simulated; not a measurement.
{"film": "amorphous InGaZnO₄ (cooled at 3 K/ps)", "defect": "two H in an oxygen vacancy", "method": "Plane-wave PAW DFT in VASP 6.6.1, with the potentials In_d, Ga_d_GW, Zn, O and H, at 450 eV, in a periodic amorphous cell of about 72 metal atoms, made self-consistent at the one k-point (¼, ¼, ¼). Each run begins with a rough one in PBEsol, which in a charged cell gives a BRMIX warning, as it starts from neutral atoms. Every run is a single point at a structure that r²SCAN relaxed in our DFT code, in a cell that a learned potential had quenched. A defect's structure is a minimum from a search about one site. It needn't be the lowest there, nor its charge the stable one. The cell has one defect for about 100 O, and a uniform background cancels any charge. Its O are matched to the perfect film's by the least movement, which also names any vacant site, and a distance from the defect is from the nearest of that site and its H. r²SCAN and LAK are meta-GGAs, and HSE06 is a screened hybrid. A quadrupole coupling, as NMR sees it, is C_Q = eQV_zz/h, where V_zz is the largest principal value in size of the electric field gradient at the nucleus, with the atoms at rest and no spin. η is that tensor's asymmetry, from 0 to 1, and near 1 the sign of C_Q means little. Q is 2.85783 for ²H, −25.58 for ¹⁷O, 772 for ¹¹⁵In, 107 for ⁷¹Ga and 122 for ⁶⁷Zn, in mb (Pyykkö, Mol. Phys. 116, 1328, 2018), the last good to 8%. The cores are frozen, so their polarisation is left out. The atoms described are any H, any hydroxyl's O, the nearest metal to any H on metal and, where electrons are trapped, the nearby metal or pair of metals whose spheres gain most s electrons in r²SCAN. Beside an H, those must also match the metals that hold the electrons in our DFT code. If that leaves no O or no metal, the most changed one is added, which is that within 4 Å whose 1s level the defect moves most, up or down. In, Ga and Zn count as bonded to O within 2.65, 2.35 and 2.5 Å, and to H within 2.45, 2.2 and 2.25, and H to O within 1.3.", "film's_making": "The film is modelled by 8 cubic, periodic and stoichiometric cells of 168 atoms, with no surface and no hydrogen of their own. A learned potential cooled each from a melt, at 3 K/ps from 1,900 to 700 K, at no pressure. r²SCAN relaxed the cells to zero pressure, though a cube keeps a shear stress of about 1 GPa, and aged them: it put a vacancy (neutral, and +2) or a proton at each O, or a hydride beside each metal atom, relaxed, undid that and relaxed again, and kept any form that was over 0.04 eV lower with no O–O or metal–metal bond. A wider search can still find lower ones. A sputtered or ALD film isn't made so, and its structure may differ.", "known_errors": "Against PySCF's r²SCAN with all electrons in 11 small molecules, the gradients at In, Ga and Zn were on average 10 to 12% too small with the usual potentials, and 2 to 4% with semicore ones, which free the next s and p shells. With either they were about 4% too small at O, and 3% too large at H. In four cells of amorphous InGaZnO₄, semicore potentials raised In's by 10%, Ga's by 9% and Zn's by 4%. No value here is corrected for that. In five defects' cells with the usual potentials, a cutoff of 600 eV or four k-points moved an element's in r²SCAN by under 1% on average. No larger cell was tried, and no second code has repeated a film.", "lab_check": "Against seven measured couplings of Zn, Ga and O in crystalline oxides and hydroxides, r²SCAN's median miss was 20%, which misses our bar of 15%, LAK's 20% and HSE06's 18%. r²SCAN's were 20 to 26% too small at three Ga, 43% at the one Zn, and up to 17% too large at three O. With semicore potentials, which we tried afterwards, its median miss was 18%. We found none at In or H, or in a film.", "series": "Quadrupole couplings: pairs of H in oxygen vacancies in amorphous InGaZnO₄ (cooled at 3 K/ps)", "cell": {"name": "cell 8, site 93", "atoms_with_no_defect": "In24 Ga24 Zn24 O96", "side_Å": 12.8, "film's_density_g/cm³": 5.88}, "charge": "0", "hydrogen_is": "two H on metals", "metals_about_the_vacant_site_in_the_perfect_film": "In2GaZn", "atoms_within_4_Å_of_the_defect_or_described_below,_by_their_numbers_in_this_cell,_xyz_in_Å": "the vacant site: -0.27 -0.38 0.12; H 167: 0.00 0.00 0.00; H 168: -0.50 -2.01 0.95; Zn 61: -0.34 1.60 0.25; Ga 41: 0.87 -1.00 1.16; In 15: -2.18 -1.11 0.89; O 87: -2.36 -2.29 2.62; O 161: 2.00 -2.34 0.56; O 122: -2.10 -1.72 -1.11; In 5: -0.35 -1.49 -2.20; O 139: 0.74 -0.88 2.97; O 159: -0.29 -4.69 0.96; O 144: 2.46 0.15 1.17; O 123: 1.70 -0.80 -2.01; O 153: 1.26 2.35 -0.71; Zn 63: -1.48 -4.16 2.40; Ga 38: 1.43 -4.06 0.88; Zn 51: 1.47 1.10 -2.20; O 163: 0.61 2.18 1.82; O 107: -0.44 0.94 -2.77; O 106: -1.95 0.52 2.42; O 82: -1.87 2.36 -0.51; Ga 40: 2.50 1.95 0.72; In 1: -1.04 -0.74 4.00; Ga 45: -1.77 2.15 -2.40; O 114: -3.93 0.06 0.66; O 83: 0.12 -3.60 -2.46; Zn 62: -3.34 -3.20 -1.30; Zn 67: -1.00 2.18 2.98; O 116: 2.29 -4.26 2.54", "nuclei": [{"nucleus": "²H of atom 167", "is": "an H on metal", "neighbours_(and_how_many_O_each_metal_has)": "Zn at 1.65 Å (3 O), Ga at 1.76 Å (3 O); nearest O at 2.73 and 2.75 Å; H at 2.27 Å", "C_Q_MHz": {"r²SCAN": 0.056, "LAK": 0.058, "HSE06": 0.059}, "η": {"r²SCAN": 0.42, "LAK": 0.43, "HSE06": 0.43}}, {"nucleus": "²H of atom 168", "is": "an H on metal", "neighbours_(and_how_many_O_each_metal_has)": "Ga at 1.72 Å (3 O), In at 1.91 Å (4 O); nearest O at 2.51 and 2.55 Å; H at 2.27 Å", "C_Q_MHz": {"r²SCAN": 0.051, "LAK": 0.053, "HSE06": 0.053}, "η": {"r²SCAN": 0.52, "LAK": 0.52, "HSE06": 0.53}}, {"nucleus": "¹⁷O of atom 122", "is": "the most changed O within 4 Å", "neighbours_(and_how_many_O_each_metal_has)": "Zn at 1.95 Å (4 O), In at 2.07 Å (5 O), In at 2.08 Å (4 O)", "from_the_defect_Å": 2.57, "in_the_perfect_film": "Zn at 1.88 Å (4 O), In at 2.09 Å (5 O), In at 2.09 Å (6 O)", "moved_from_there_Å": 0.24, "in_the_perfect_film_in_r²SCAN": {"C_Q_MHz": 5.16, "η": 0.52}, "C_Q_MHz": {"r²SCAN": 6.19, "LAK": 5.73, "HSE06": 6.44}, "η": {"r²SCAN": 0.55, "LAK": 0.56, "HSE06": 0.56}}, {"nucleus": "⁶⁷Zn of atom 61", "is": "the nearest metal to an H on metal", "neighbours": "O at 1.87, 1.92 and 2.01 Å; H at 1.65 Å; nearest metal Zn at 2.87 Å", "from_the_defect_Å": 1.65, "in_the_perfect_film": "O at 1.88, 1.94, 1.96 and 2.01 Å; nearest metal Zn at 2.89 Å", "moved_from_there_Å": 0.06, "in_the_perfect_film_in_r²SCAN": {"C_Q_MHz": 21.4, "η": 0.89}, "C_Q_MHz": {"r²SCAN": -21.8, "LAK": -22.1, "HSE06": -22.8}, "η": {"r²SCAN": 0.75, "LAK": 0.76, "HSE06": 0.75}}, {"nucleus": "⁷¹Ga of atom 41", "is": "the nearest metal to an H on metal", "neighbours": "O at 1.82, 1.84 and 1.96 Å; H at 1.72 and 1.76 Å; nearest metal Zn at 2.89 Å", "from_the_defect_Å": 1.66, "in_the_perfect_film": "O at 1.78, 1.82, 1.85 and 1.89 Å; nearest metal Zn at 3.01 Å", "moved_from_there_Å": 0.18, "in_the_perfect_film_in_r²SCAN": {"C_Q_MHz": 16.2, "η": 0.83}, "C_Q_MHz": {"r²SCAN": -12.2, "LAK": -12.1, "HSE06": -13.1}, "η": {"r²SCAN": 0.84, "LAK": 0.86, "HSE06": 0.8}}], "other_atoms_within_4_Å": {"columns": "the atom (and its neighbours), its distance from the defect in Å, C_Q in MHz in the perfect film in r²SCAN, the same here in r²SCAN, LAK and HSE06, and η here in r²SCAN", "rows": ["In 15 (4 O and 1 H, was 5 O) 1.91 151 370 366 387 0.10", "O 87 (In2GaZn) 2.51 3.89 2.27 2.07 2.36 0.35", "O 161 (InGa2) 2.55 4.45 4.51 4.19 4.73 0.22", "In 5 (5 O, was 6 O) 2.57 -244 -244 -242 -258 0.16", "O 139 (InGaZn, was InGa) 2.62 -4.27 4.01 3.65 4.26 0.82", "O 159 (GaZn2) 2.69 5.70 5.91 5.47 6.10 0.23", "O 144 (InGa2Zn) 2.73 -2.03 -2.39 -2.25 -2.53 0.96", "O 123 (InGaZn) 2.75 5.49 5.60 5.34 5.75 0.81", "O 153 (Ga2Zn2) 2.75 2.84 2.70 2.64 2.76 0.69", "Zn 63 (4 O) 2.78 -15.7 -16.1 -16.4 -16.9 0.14", "Ga 38 (4 O) 2.82 -15.5 -16.8 -16.9 -17.6 0.88", "Zn 51 (4 O) 2.87 16.4 17.4 17.7 17.7 0.53", "O 163 (InGaZn2) 2.90 2.34 2.20 2.03 2.33 0.29", "O 107 (InGaZn2) 2.96 -4.30 -3.87 -3.68 -4.02 0.44", "O 106 (In2Zn2) 2.98 -1.79 -1.74 -1.71 -1.77 0.74", "O 82 (GaZn3) 3.05 2.43 2.42 2.22 2.55 0.65", "Ga 40 (5 O) 3.26 12.6 15.6 15.8 16.1 0.56", "In 1 (6 O) 3.35 365 363 360 381 0.26", "Ga 45 (4 O) 3.68 -18.9 -17.9 -18.0 -18.8 0.19", "O 114 (InGaZn2, was InGaZn) 3.73 2.99 -2.42 -2.24 -2.61 0.51", "O 83 (In2Ga) 3.81 5.71 5.74 5.45 5.91 0.28", "Zn 62 (4 O) 3.82 30.9 26.6 27.1 27.1 0.46", "Zn 67 (4 O) 3.82 -16.7 -16.1 -16.3 -16.9 0.53", "O 116 (Ga3) 3.92 4.74 4.42 4.15 4.60 0.30"]}, "run_times": ["r²SCAN ground state, with core levels and field gradients, in VASP, 2 runs (168 to 169 atoms): 615 to 799 s each on 16 vCPUs (AMD EPYC).", "LAK ground state, with core levels and field gradients, in VASP (169 atoms): 891 s on 16 vCPUs (AMD EPYC).", "HSE06 ground state, with core levels and field gradients, in VASP (169 atoms): 3,254 s on 16 vCPUs (AMD EPYC)."]}